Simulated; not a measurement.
{"what": "The passage of one Ag atom through monolayer 1H-MoSe₂ with a vacancy of one Mo and all its six Se neighbours.", "series": ["Metals through monolayer 1H-MoSe₂ with a vacancy of one Mo and all its six Se neighbours (the metal changes)", "Ag through openings in monolayer 1H-MoSe₂ (the opening changes)"], "method": "Plane-wave PAW DFT in our DFT code, with a smooth cutoff about 450 eV, Gaussian smearing of 0.01 eV, a dipole correction and a search for lower electronic states at each minimum and top. Structures, and every value that names no other method, are from r²SCAN+rVV10 on Γ alone, at its own lattice constant. The values of HSE06+rVV10, rev-vdW-DF2, RPBE are single points at those structures, and not their own minima or saddles. HSE06's rVV10 has our DFT code's own fitted damping. RPBE has no dispersion. Each value under energies includes the change that r²SCAN+rVV10 gave on a Γ-centred 3×3 k-mesh. The periodic cell is neutral, with one guest, and the sheet free-standing, with no substrate, metal film or field. Energies are static, with no zero-point or thermal terms, and with collinear spin and no spin–orbit coupling.", "search": "The learned potential PET-MAD-S 1.6 proposed the structures: it dropped the atom on up to ten spots of each face (or of one, where they're alike) and put it at 16 random places in the sheet, all within 3.9 Å of the defect's middle. The minima and tops given here were then relaxed in r²SCAN+rVV10, with every atom free and the cell fixed, the tops by a climbing elastic band. The atom was also dropped into the widest channel in r²SCAN+rVV10 itself. The path is the lowest over all those hops, which may be joined through copies by symmetry. Hops that looked far lower than the highest weren't climbed. No path was tried on which the atom stays behind in place of one of the sheet's, so a lower route may exist. The landings and the path were chosen on the coarser k-mesh. In choosing the deepest minimum, one more within 0.15 eV of the lowest was also compared on the finer one.", "lab_check": "The barriers are unchecked, as we found no measured one for a metal's passage through a known opening. Against related measurements, mostly on supported sheets or bulk crystals, r²SCAN+rVV10 missed two of our marks. Taking a top under the free atom's energy plus 0.3 eV as passable, it gave 4 of 5 reported outcomes (3 of them inferred with DFT's help), but not the only one that was blocked, Au at bilayer silica. For K on graphene it gave a binding 46% (0.46 eV) stronger, and a height just over 7% lower, than those on graphite, against marks of 25% and 7%. It met our marks on 6 bond lengths in graphene's holes (1.2% off on average; 4 are EXAFS fits of N-doped carbon powders) and on adatoms' sites and magnetism (5 of 6 right, but not Co's site).", "known_errors": "The search can miss a lower path or minimum. A second one, with other random starts and twice the effort, moved 5 of 58 random cases' barriers by over 0.1 eV: one down by 0.4 eV (53%), and four up by 8 to 14%. Another learned potential led DFT to a barrier over 0.1 eV lower in 2 of 27 (by 4 to 5%), and to such a deeper minimum in 1 of 28 (by 7% of its binding). Cells about twice as large moved 10 barriers by 0.05 eV on average (1.5% of their mean, but 45% of the smallest), and their binding energies by up to 7%, though the cases that depend most on the k-mesh weren't among them. In 4 cases VASP, on the same structures, differed by up to 0.02 eV in the barrier (at most 8%) and up to 0.13 eV in the binding energy (29% of that one).", "definitions": "A minimum counts if the guest has pulled none of the sheet's atoms from its place and lies within 4.7 Å of the defect's axis, or else only where no other was found. A landing is the lowest such one that an atom dropped from that side relaxed into, which can lie within the sheet, or at which the proposed paths stopped at over 2.2 Å from the middle on that side, if the way from there has the same top. A barrier is the path's top over that landing, so it leaves out the energy to get away again afterwards. The binding energy is the free atom's and the empty sheet's, less that of the deepest minimum that counts, which needn't lie on the path. A height is over the sheet's middle plane, as that lies about the atom. The solid metal is fcc Ag.", "empty_sheet": {"cell": "Mo26Se48", "unstrained_lattice_constant_A": 3.304, "faces_are_alike": true, "widest_straight_channel_radius_to_the_nuclei_A": 3.23, "cell_moment_muB": {"r²SCAN+rVV10": 4.0, "HSE06+rVV10": 4.0, "rev-vdW-DF2": 0.01, "RPBE": 4.0}, "highest_filled_and_lowest_empty_level_from_the_upper_vacuum_eV": {"r²SCAN+rVV10": [-5.34, -5.01], "HSE06+rVV10": [-5.64, -4.82]}, "about": "This is the lowest form that was found from starts near the plain cut. One whose atoms have hopped to other sites could be lower.", "largest_move_as_the_opening_relaxed_A": 0.41}, "free_atom_moment_muB": {"r²SCAN+rVV10": 1.0, "HSE06+rVV10": 1.0, "rev-vdW-DF2": 1.0, "RPBE": 1.0}, "outcome": "From above the atom relaxes as far as it does from below, so no barrier was found on the way in. What holds it back is the depth of its minimum. In r²SCAN+rVV10 the opening holds the atom 3.4 eV more tightly than the perfect sheet does, so getting away costs more than passing.", "energies": {"barrier_from_above_eV": {"r²SCAN+rVV10": 0.0}, "binding_energy_eV": {"r²SCAN+rVV10": 4.21, "HSE06+rVV10": 3.71, "rev-vdW-DF2": 3.87, "RPBE": 3.3}, "deepest_minimum_over_the_solid_metal_eV": {"r²SCAN+rVV10": -1.05}, "deepest_minimum_over_an_adatom_on_the_perfect_sheet_eV": {"r²SCAN+rVV10": -3.37, "HSE06+rVV10": -2.98, "rev-vdW-DF2": -3.17, "RPBE": -3.14}}, "agreement": {"binding_energy": "The 4 functionals span 0.91 eV (22% of r²SCAN+rVV10's value), and agree on the sign."}, "landing_from_above": {"height_A": -0.0, "nearest_neighbours_A": {"Mo": [3.09, 3.09, 3.09, 3.09, 3.09, 3.1]}, "guest_hirshfeld_moment_muB": 0.11, "guest_bader_charge_e": -0.21, "largest_move_of_a_sheet_atom_A": 0.19, "cell_moment_muB": {"r²SCAN+rVV10": 5.0, "HSE06+rVV10": 3.0, "rev-vdW-DF2": 5.0, "RPBE": 5.0}, "highest_filled_and_lowest_empty_level_from_the_upper_vacuum_eV": {"r²SCAN+rVV10": [-5.42, -5.13], "HSE06+rVV10": [-5.58, -5.18]}}, "structures": {"about": "Cartesian positions in Å, from r²SCAN+rVV10, of the guest and of 24 of the sheet's atoms about its way.", "cell": [[14.866, 8.583, 0.0], [-14.866, 8.583, 0.0], [0.0, 0.0, 17.0]], "empty": ["Mo 3.23 -0.29 0.00", "Se 4.89 -0.98 1.68", "Se 4.89 -0.98 -1.68", "Se -2.96 1.71 1.56", "Se -2.96 1.71 -1.56", "Mo -1.33 2.95 0.00", "Se -1.60 4.72 1.68", "Se -1.60 4.72 -1.68", "Mo 1.36 2.97 0.00", "Se 2.98 1.72 1.58", "Se 2.98 1.72 -1.58", "Se 1.60 4.74 1.69", "Se 1.60 4.74 -1.69", "Mo -1.89 -2.66 0.00", "Se 0.00 -3.44 1.58", "Se 0.00 -3.44 -1.58", "Mo 1.86 -2.65 0.00", "Se 3.29 -3.75 1.69", "Se 3.29 -3.75 -1.68", "Se -3.30 -3.76 1.69", "Se -3.30 -3.76 -1.69", "Se -4.89 -0.98 1.68", "Se -4.89 -0.98 -1.68", "Mo -3.22 -0.32 0.00"], "landing_from_above": ["Ag 0.00 0.00 0.00", "Mo 3.09 -0.20 0.00", "Se 4.83 -0.94 1.65", "Se 4.83 -0.94 -1.65", "Se -2.98 1.72 1.63", "Se -2.98 1.72 -1.63", "Mo -1.37 2.78 0.00", "Se -1.60 4.65 1.65", "Se -1.60 4.65 -1.65", "Mo 1.37 2.78 0.00", "Se 2.98 1.72 1.63", "Se 2.98 1.72 -1.63", "Se 1.60 4.65 1.65", "Se 1.60 4.65 -1.65", "Mo -1.72 -2.57 0.00", "Se 0.00 -3.44 1.63", "Se 0.00 -3.44 -1.63", "Mo 1.72 -2.57 0.00", "Se 3.23 -3.72 1.65", "Se 3.23 -3.72 -1.65", "Se -3.23 -3.72 1.65", "Se -3.23 -3.72 -1.65", "Se -4.83 -0.94 1.65", "Se -4.83 -0.94 -1.65", "Mo -3.09 -0.20 0.00"]}, "run_times": ["relaxation with r²SCAN+rVV10 in our DFT code (3 atoms): 7 s on 8 vCPUs (AMD EPYC).", "starting structures, relaxed by the learned potential PET-MAD-S 1.6 (74 atoms): 54 s on 4 vCPUs (AMD EPYC).", "r²SCAN+rVV10 relaxations in our DFT code, with searches for lower electronic states, 22 runs (74 to 75 atoms): 984 to 2,488 s each on 16 vCPUs (AMD EPYC).", "a search for resting places and paths, by the learned potential PET-MAD-S 1.6 (75 atoms): 112 s on 8 vCPUs (Intel Xeon).", "single points in our DFT code, with searches for lower electronic states, by r²SCAN+rVV10, rev-vdW-DF2, RPBE, 4 runs (1 to 75 atoms): 30 to 3,262 s each on 16 vCPUs (AMD EPYC, AMD EPYC 9755, Intel Xeon).", "HSE06+rVV10 single point in our DFT code, started from r²SCAN+rVV10's, with searches for lower electronic states (75 atoms): 111 s on one H200.", "HSE06+rVV10 single point in our DFT code, started from r²SCAN+rVV10's, with searches for lower electronic states, 2 runs (1 to 74 atoms): 14 to 257 s each on one H100.", "r²SCAN+rVV10 relaxation of the solid metal in our DFT code (1 atoms): 7 s on 8 vCPUs (AMD EPYC)."]}